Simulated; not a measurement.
{"formula": "Na2ZnPd2O6", "space_group": "C2/m", "property": "band gap", "method": {"name": "HSE06, without phonons or spin–orbit coupling, but for the values that name the coupling", "program": "dft", "known_error": "We have no test on such crystals, and in our tests on nine compounds of Pd, Pt or Ir without moments, none an oxide, fluoride or chloride, HSE06 missed the measured gap by 0.3 eV on average, either way."}, "notes": ["If this gap lies between the filled and the empty d levels of Pd, excitations within that shell can absorb light far below it.", "HSE06's band edges were sought on its k-mesh, at points where the ground state's bands lie at or near their edges, and where its own levels pointed to a narrower gap. So a place that symmetry doesn't fix is usually taken from those bands, and is only rough.", "Coordinates of k are in the reciprocal axes of the conventional cell."], "structure": {"cell": {"a": 5.224, "b": 9.189, "c": 5.647, "beta": 107.57}, "sites": [["Na", "4g", 0, 0.1625, 0], ["Zn", "2c", 0, 0, 0.5], ["Pd", "4h", 0, 0.3346, 0.5], ["O", "4i", 0.275, 0, 0.3059], ["O", "8j", 0.2349, 0.1763, 0.6963]], "relaxed_in": "r²SCAN", "starting_structure": "a calculated one from the Alexandria database"}, "values": {"band_gap_eV": 3.03, "gap_type": "indirect", "valence_top_at": "near k = (0.28, 1, −0.1)", "conduction_bottom_at": "near k = (0.7, 0, −0.33)", "least_direct_gap_eV": 3.11, "least_direct_gap_at": "near k = (0.74, 0, −0.34)", "band_gap_with_spin_orbit_eV": 3.04}, "ground_state": {"method": "r²SCAN", "program": "dft", "energy_above_hull_meV_per_atom": 0, "band_gap_eV": 1.69, "magnetic_order": "none"}, "notes_on_the_results": {"notes": ["The gap with spin–orbit coupling is HSE06's, plus the 0.01 eV that the coupling adds to the gap in r²SCAN on this structure."]}, "run_times": {"this_property": ["HSE06 single point with band energies (11 atoms, 80 k-points, bands at 7 k-points): 20 s on 16 vCPUs (Intel Xeon).", "r²SCAN+SOC single point with band energies (11 atoms, 80 k-points, with a search for the band edges over many further k-points): 13 s on 16 vCPUs (AMD EPYC).", "Together these used 8.8 vCPU-minutes.", "Of these, the runs added for a study of the band edges with spin–orbit coupling (methods run: r²SCAN+SOC) used 3.5 vCPU-minutes.", "A calculation may also rest on runs that weren't added for it."]}}